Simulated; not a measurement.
{"subject": "A step of wet etching: the Ge–H bond of Ge(GeH₃)(SiH₃)₂–H, attacked in water by H₂O₂, as an oxidant, with 3 further water molecules", "context": "The cluster is a free molecule that stands for one site of SiGe, with no lattice to hold it. The etchant is met in peroxide baths. Clusters and etchants are crossed systematically, so this needn't be a workable etch, and one step's rate isn't a film's etch rate.", "cluster_smiles": "[SiH3][Ge:1]([SiH3])([GeH3])[H:2]", "etchant_smiles": "[OH:3][OH:4]", "numbered_atoms": "1 is the centre, 2 leaves it, and 3 or an atom like it attacks, and parts from 4. Protons on N, O, S and halogens are free to move, so the names are of the starting forms.", "total_charge": 0, "method": {"search": "A learned potential (OrbMol-v2), with a correction for the solvent that we fitted to DFT, searched at random for the complexes, intermediates and saddles, with protons passing directly or by way of the other molecules. It kept only paths on which the named etchant breaks the named bond, though a water may bind the centre too, and which leave the cluster's other bonds whole. So an attack by another of the molecules, on another bond or on a capping group may be faster. Most of that search ran on a quicker network that we taught to copy the potential, which then refined the lowest. All structures are closed shells, so no path by way of radicals, or of the solid's own electrons and holes, was searched.", "structures_and_vibrations": "B3LYP-D4 in PySCF, in a C-PCM continuum of water with SMD's radii (but at least 2 Å for metals), then converged the lowest candidates, followed each saddle downhill to both its ends by relaxations in short steps, and gave the vibrations, by differences of its forces. Its basis is def2-SVP on H to F, and def2-TZVP on heavier atoms without the main groups' f functions, with diffuse functions on N, chalcogens and halogens. Every structure, vibration and energy here is from DFT or beyond. ", "energies": "Final energies are single points by PySCF, in the def2-TZVPD basis with density fitting, in SMD's continuum of water at 25 °C, with SMD18's radii for Br and I and at least 2 Å for each metal. Elements past Kr have def2's scalar-relativistic core potentials, and there is no other relativity, no spin–orbit coupling and no counterpoise correction. The second continuum is C-PCM, with 1.2 times the van der Waals radii (1.32 Å for H, and at least 2.4 Å for metals) and no surface tensions. The values in a vacuum are on the same structures. There most ions with two or more negative charges don't bind their last electrons, which only the basis holds in. CCSD(T) is a composite estimate of its basis limit in a vacuum, with ωB97M-V's solvation energy added: Hartree–Fock in quadruple zeta, MP2's correlation extrapolated from triple and quadruple zeta (both by PySCF), and Psi4's DLPNO-CCSD(T) less its local MP2 in triple zeta, with its normal cut-offs, but for a tight one on pairs and looser ones on triples. The bases are jun-cc-pV(n+d)Z for H, B to F and Al to Cl, cc-pwCVnZ for the d block, and aug-cc-pwCVnZ less its highest diffuse shell for the heavier p block, with core potentials from Cu on. The d block's outer cores and the heavier p block's d shells are correlated, and other cores are frozen. On 14 small reactions of ours, the local approximation was 0.014 eV (0.6% of their mean size) from canonical CCSD(T) on average, and at most 0.04 eV (3%), and bound every complex a little too weakly. ωB97M-V was repeated in def2-QZVPPD, as a check of the basis. Psi4 repeated ωB97M-V as a second code, with PCMSolver's IEF-PCM on the same spheres, in the median of five tilings. It began from PySCF's orbitals in a small basis, and took from PySCF SMD's surface tensions and any core potentials' integrals.", "charges_and_bond_orders": "Charges, Wiberg's bond orders (both in intrinsic atomic orbitals) and frontier levels are ωB97M-V's in SMD. Atoms are numbered by their lines in that point's own structure, and angles are in degrees.", "free_energies": "A free energy adds to each method's energy the zero-point and thermal terms of a rigid rotor and harmonic oscillator, with Grimme's free-rotor entropy for soft modes, at 1 mol/L. Each state is the lowest arrangement that was found for it, with no symmetry number or entropy of conformers, so values are for one bond. Changes of conformer and of hydrogen bonds, the moves of protons away from an intermediate's centre or within the reactants' and products' complexes, and a metal's uptake of water are all taken to be fast.", "barriers_and_rates": "The barrier is the largest rise in free energy along the path, from the separate reactants, their complex, or any intermediate that is reached before that rise's top. B3LYP-D4, with estimated thermal terms, judges which minima off the path are so reached. But where such a minimum seemed deep enough to raise the barrier, and its way in lay within about 30 kJ/mol of that top, ωB97M-V at 25 °C settles it for all methods. Every method's barrier is along the path that is lowest by ωB97M-V, which needn't be its own lowest. Rates are Eyring's, with no tunnelling or recrossing. The continuum is that of pure water at 25 °C at every temperature, which is a rough stand-in for a hot or concentrated bath, and its own entropy is counted in the energy. Bringing molecules together costs a gas's entropy here, so a barrier from the separate reactants probably grows too fast with temperature, by roughly 15 kJ/mol in 100 K, and these rates give no reliable activation energy."}, "known_errors": "These calculations missed their check against measurements, in every method. On 31 measured rates of molecules in water, ωB97M-V's barriers are 13 kJ/mol (17%) off on average, which is over a hundredfold in rate. It orders 49 of 53 clearly different pairs of molecules' rates rightly, but its differences are about as far off as the measured ones are large. Against 19 etch rates of Si, Ge and their compounds, each taken as one site's barrier, it's 27 kJ/mol (30%) off, and orders only 16 of 21 clear pairs rightly, so it doesn't predict selectivities. Its 22 activation energies are 30 kJ/mol (51%) too low on average. No molecule tested an oxidation, fluoride's attack on Si, or any bond of Si or Ge but Si–O, and nothing tested HfO₂, ZrO₂, a low-k film or any III–V compound but AlN. For bonds of Ge, ωB97M-V rightly makes SiGe slower than Si in TMAH, but with a barrier 40 kJ/mol (46%) too high. That of Ge in H₂O₂ is 57 (83%) too high, which wrongly makes it slower than Si there, though it really etches far faster. In our oxidations by peroxides, ωB97M-V is on average 14 kJ/mol (about 12% of the barrier) above CCSD(T) at 100 highest saddles whose O–O is over 1.7 Å, by up to 49, but on average level with it at 292 shorter ones. So a barrier with a long O–O is probably too high, and its choice between two mechanisms with unlike O–O lengths is unreliable. The products' complex is the lowest oxidised form that was found, which may lie further steps beyond the last saddle. In our own tests, three new searches in place of the one, with an earlier and less thorough way of following them up, moved 102 barriers by 4 kJ/mol (6%) on average, 13 of them by over 10, and by at most 26. Converging and vibrating the structures again in a triple-zeta basis on every atom moved 21 smaller cases' barriers by 1.2 kJ/mol (1.4%) on average, and by at most 4. The forces leave out the grid's response. Adding it, on a finer grid, moved 34 structures' free energies by 0.3 kJ/mol on average (0.4% of a typical barrier), and by at most 3.", "separate_reactants": {"about": "The zero of every level is the cluster alone at 1 mol/L, and the etchant together with its waters at 1 mol/L, each in the continuum.", "cluster": {"centre": "Ge2", "centre's_charge": -0.08, "centre's_neighbours": [{"atoms": "Ge2–H8", "group": "H, which leaves", "length_ang": 1.547, "bond_order": 0.96, "charge": -0.06}, {"atoms": "Ge2–Si1", "group": "SiH₃", "length_ang": 2.39, "bond_order": 0.99, "charge": 0.45, "angle_from_the_leaving_atom": 109}, {"atoms": "Ge2–Si3", "group": "SiH₃", "length_ang": 2.39, "bond_order": 0.99, "charge": 0.45, "angle_from_the_leaving_atom": 109}, {"atoms": "Ge2–Ge4", "group": "GeH₃", "length_ang": 2.44, "bond_order": 0.99, "charge": 0.29, "angle_from_the_leaving_atom": 109}], "highest_filled_eV": -9.432, "lowest_empty_eV": 1.057}, "etchant_with_its_waters": {"molecules": "H₂O₂ + 3 H₂O", "highest_filled_eV": -10.452}}, "mechanism": "oxidation in one step", "lowest_path_found": [{"point": "the reactants' complex", "molecules": "Ge₂Si₂H₁₀ + H₂O₂ + 3 H₂O", "free_energy_at_25_C_kJ_per_mol": {"ωB97M-V": 27.5, "PBE0-D3(BJ)": 27.2, "r²SCAN-D4": 28.1, "LC-ωPBE-D3(BJ)": 26.6, "ωB97M-V in C-PCM": 40.5}, "energy_without_thermal_terms_by_ωB97M-V_kJ_per_mol": -23.9, "centre": "Ge2", "centre's_charge": -0.08, "centre's_neighbours": [{"atoms": "Ge2–H5", "group": "H, which leaves", "length_ang": 1.543, "bond_order": 0.96, "charge": -0.06}, {"atoms": "Ge2–Si1", "group": "SiH₃", "length_ang": 2.391, "bond_order": 0.99, "charge": 0.45, "angle_from_the_leaving_atom": 109}, {"atoms": "Ge2–Si3", "group": "SiH₃", "length_ang": 2.39, "bond_order": 0.99, "charge": 0.44, "angle_from_the_leaving_atom": 110}, {"atoms": "Ge2–Ge4", "group": "GeH₃", "length_ang": 2.442, "bond_order": 0.99, "charge": 0.28, "angle_from_the_leaving_atom": 109}]}, {"point": "saddle 1", "what": "Between the two ends of its descents, Ge2–O7 forms, H5–O10 forms, Ge2–H5 breaks, O6–O7 breaks and H26 moves from O10 to O6.", "unstable_mode_per_cm": "848i", "that_mode_mostly_changes": ["Ge2–H5", "O6–O7"], "free_energy_at_25_C_kJ_per_mol": {"ωB97M-V": 159.6, "PBE0-D3(BJ)": 123.3, "r²SCAN-D4": 85.2, "LC-ωPBE-D3(BJ)": 181.6, "ωB97M-V in C-PCM": 169.7}, "energy_without_thermal_terms_by_ωB97M-V_kJ_per_mol": 114.1, "centre": "Ge2", "centre's_charge": -0.04, "centre's_neighbours": [{"atoms": "Ge2–H5", "group": "H, which leaves", "length_ang": 1.671, "bond_order": 0.61, "charge": 0.06}, {"atoms": "Ge2–Si1", "group": "SiH₃", "length_ang": 2.392, "bond_order": 0.99, "charge": 0.46, "angle_from_the_leaving_atom": 104}, {"atoms": "Ge2–Si3", "group": "SiH₃", "length_ang": 2.394, "bond_order": 0.98, "charge": 0.47, "angle_from_the_leaving_atom": 103}, {"atoms": "Ge2–Ge4", "group": "GeH₃", "length_ang": 2.442, "bond_order": 0.98, "charge": 0.3, "angle_from_the_leaving_atom": 106}, {"atoms": "Ge2–O7", "group": "OH(O)", "length_ang": 2.955, "bond_order": 0.13, "charge": -0.47, "hydrogen_bonds_accepted": 0, "angle_from_the_leaving_atom": 8}], "other_changing_bonds": [{"atoms": "O6–O7", "length_ang": 1.777, "bond_order": 0.64}]}, {"point": "the products' complex", "molecules": "Ge₂Si₂H₁₀O + 4 H₂O", "free_energy_at_25_C_kJ_per_mol": {"ωB97M-V": -326.6, "PBE0-D3(BJ)": -327.7, "r²SCAN-D4": -327.4, "LC-ωPBE-D3(BJ)": -328.0, "ωB97M-V in C-PCM": -321.3}, "energy_without_thermal_terms_by_ωB97M-V_kJ_per_mol": -386.1, "centre": "Ge2", "centre's_charge": 0.35, "centre's_neighbours": [{"atoms": "Ge2–H5", "group": "H(O), which leaves", "length_ang": 2.95, "bond_order": 0, "charge": 0.38}, {"atoms": "Ge2–Si1", "group": "SiH₃", "length_ang": 2.396, "bond_order": 0.97, "charge": 0.44}, {"atoms": "Ge2–Si3", "group": "SiH₃", "length_ang": 2.402, "bond_order": 0.96, "charge": 0.43}, {"atoms": "Ge2–Ge4", "group": "GeH₃", "length_ang": 2.452, "bond_order": 0.95, "charge": 0.26}, {"atoms": "Ge2–O7", "group": "OH", "length_ang": 1.85, "bond_order": 0.73, "charge": -0.85, "hydrogen_bonds_accepted": 0}]}], "barrier": {"at_25_C_kJ_per_mol": {"ωB97M-V": 159.6, "PBE0-D3(BJ)": 123.3, "r²SCAN-D4": 85.2, "LC-ωPBE-D3(BJ)": 181.6, "ωB97M-V in C-PCM": 169.7}, "range_over_the_methods_kJ_per_mol": 96.4, "that_range_as_percent_of_ωB97M-V's_barrier": 60, "by_ωB97M-V_it_runs": "from the separate reactants to saddle 1", "its_parts_by_ωB97M-V_kJ_per_mol": {"energy_in_a_vacuum": 78.8, "the_continuum": 35.3, "zero_point_energy": -5.8, "thermal_enthalpy": 1.4, "minus_T_times_entropy": 50.0}, "the_same_rise_by_the_structures'_B3LYP-D4_kJ_per_mol": 115.2, "the_same_rise_in_repeats_kJ_per_mol": {"ωB97M-V/def2-QZVPPD": 161.8, "ωB97M-V by Psi4": 159.5}}, "rates": [{"celsius": 25, "barrier_by_ωB97M-V_kJ_per_mol": 159.6, "log10_of_the_rate_per_second_with_1_mol_per_L_of_etchant": {"ωB97M-V": -15.2, "PBE0-D3(BJ)": -8.8, "r²SCAN-D4": -2.1, "LC-ωPBE-D3(BJ)": -19.0, "ωB97M-V in C-PCM": -16.9}, "log10_of_the_dilute_rate_constant_from_the_separate_reactants_by_ωB97M-V_L_per_mol_s": -15.2}, {"celsius": 80, "barrier_by_ωB97M-V_kJ_per_mol": 169.5, "log10_of_the_rate_per_second_with_1_mol_per_L_of_etchant": {"ωB97M-V": -12.2, "PBE0-D3(BJ)": -6.8, "r²SCAN-D4": -1.2, "LC-ωPBE-D3(BJ)": -15.5, "ωB97M-V in C-PCM": -13.7}}], "net_reaction": {"about": "That bond's reaction with the neutral reagent, between separate molecules in the continuum with no explicit water, each at 1 mol/L but for water, which is pure. The path's own products may differ from these, as by taking up water. Against eight measured equilibria, ωB97M-V's net reactions are 28 kJ/mol (109%) too favourable for the four in which HF replaces a borate's OH, and 6 (47%) off on average for the rest.", "smiles": "OO + [SiH3][GeH]([SiH3])[GeH3] >> O + [OH][Ge]([SiH3])([SiH3])[GeH3]", "free_energy_at_25_C_kJ_per_mol": {"ωB97M-V": -343.9, "PBE0-D3(BJ)": -339.3, "r²SCAN-D4": -340.7, "LC-ωPBE-D3(BJ)": -343.7, "CCSD(T)": -352.8, "ωB97M-V in C-PCM": -336.9}, "energy_without_thermal_terms_by_ωB97M-V_kJ_per_mol": -359.3}, "starts_in_the_search": 8905, "doubts": ["Some of these results are doubtful; see the notes after them."], "series": ["Ge–H, with SiH₃ or GeH₃ on the centre, in which what changes is the number of GeH₃ groups on the centre", "Ge(GeH₃)(SiH₃)₂–H with each etchant"], "structures_ang": {"the separate cluster": ["Si 0.939 -1.906 0.818", "Ge -0.486 -0.023 0.448", "Si 0.721 2.012 0.784", "Ge -1.411 -0.095 -1.809", "H 0.193 -3.178 0.631", "H 1.500 -1.887 2.195", "H 2.068 -1.877 -0.148", "H -1.654 -0.079 1.461", "H 1.845 2.096 -0.185", "H -0.163 3.190 0.580", "H 1.283 2.078 2.159", "H -2.207 -1.397 -2.033", "H -0.274 -0.036 -2.849", "H -2.354 1.102 -2.052"], "the reactants' complex": ["Si -2.670 2.590 0.405", "Ge -0.804 1.210 -0.167", "Si -0.765 0.799 -2.521", "Ge 1.258 2.311 0.539", "H -0.934 -0.129 0.589", "O -0.661 -2.685 -1.210", "O 0.643 -3.174 -1.589", "O 2.288 -1.281 -0.622", "O -0.496 -3.072 1.458", "O 1.484 -1.213 2.037", "H -2.577 3.887 -0.317", "H -2.693 2.870 1.865", "H -3.956 1.941 0.033", "H 0.451 0.040 -2.909", "H -1.965 0.039 -2.958", "H -0.750 2.100 -3.243", "H 1.535 2.023 2.031", "H 2.467 1.812 -0.281", "H 1.146 3.839 0.351", "H -0.675 -2.845 -0.226", "H 1.251 -2.438 -1.293", "H 2.185 -0.390 -0.988", "H 2.040 -1.194 0.328", "H -1.307 -2.848 1.940", "H 0.167 -2.403 1.746", "H 2.157 -1.460 2.692", "H 1.181 -0.330 2.307"], "saddle 1": ["Si -1.631 -2.992 0.110", "Ge -0.664 -1.198 -1.141", "Si -1.676 -0.810 -3.276", "Ge 1.777 -1.236 -1.181", "H -1.084 0.175 -0.285", "O -1.339 2.367 1.888", "O -1.170 1.069 0.685", "O 0.615 -0.138 2.249", "O 2.665 1.491 1.497", "O 0.957 3.594 1.184", "H -3.099 -2.804 0.231", "H -1.028 -3.027 1.468", "H -1.361 -4.285 -0.572", "H -3.145 -0.659 -3.127", "H -1.116 0.424 -3.884", "H -1.393 -1.963 -4.170", "H 2.324 0.189 -1.395", "H 2.258 -2.138 -2.335", "H 2.315 -1.791 0.152", "H -2.119 2.771 1.471", "H -0.519 0.584 1.285", "H 0.776 -1.038 1.926", "H 1.427 0.374 1.996", "H 2.935 1.217 0.607", "H 2.097 2.293 1.356", "H 0.081 3.207 1.460", "H 1.119 4.324 1.800"], "the products' complex": ["Si -2.130 -0.736 -2.692", "Ge -0.722 -1.097 -0.787", "Si -0.958 -3.266 0.217", "Ge 1.622 -0.527 -1.226", "H -1.137 1.724 -0.033", "O -0.927 2.652 -0.329", "O -1.386 0.118 0.439", "O -0.047 -0.204 2.797", "O 2.276 1.108 2.221", "O 1.459 3.295 0.811", "H -1.755 -1.692 -3.767", "H -1.963 0.651 -3.197", "H -3.554 -0.950 -2.327", "H -0.221 -3.295 1.508", "H -2.389 -3.573 0.474", "H -0.394 -4.303 -0.686", "H 2.094 -1.222 -2.520", "H 2.527 -0.993 -0.067", "H 1.776 0.997 -1.395", "H -1.656 3.197 0.001", "H -0.927 0.010 1.311", "H 0.169 -1.145 2.887", "H 0.820 0.243 2.618", "H 2.764 0.541 1.603", "H 2.005 1.895 1.681", "H 2.063 3.491 0.079", "H 0.591 3.083 0.377"]}, "notes_on_the_results": {"doubts": ["The structures' own method gives a barrier 44 kJ/mol lower, so ωB97M-V's own saddle may lie elsewhere."]}, "run_times": ["search by a learned potential (OrbMol-v2) plus a model of solvation (27 atoms): 1,344 s on 32 vCPUs (Intel Xeon).", "convergence of saddles, with the descents to their ends, by B3LYP-D4 in C-PCM water, in PySCF (27 atoms): 968 s on 8 vCPUs (AMD EPYC).", "relaxation of the lowest candidates by B3LYP-D4 in C-PCM water, in PySCF, 3 runs (15 to 27 atoms): 137 to 493 s each on 8 vCPUs (AMD EPYC).", "vibrations by B3LYP-D4 in C-PCM water, in PySCF, 3 runs (27 atoms): 546 to 934 s each on 32 vCPUs (AMD EPYC, Intel Xeon).", "search by a learned potential (OrbMol-v2) plus a model of solvation, 3 runs (13 to 15 atoms): 28 to 121 s each on 16 vCPUs (AMD EPYC).", "relaxation of the lowest candidates by B3LYP-D4 in C-PCM water, in PySCF, 4 runs (3 to 14 atoms): 17 to 130 s each on 4 vCPUs (AMD EPYC).", "vibrations by B3LYP-D4 in C-PCM water, in PySCF, 2 runs (14 to 15 atoms): 140 to 187 s each on 16 vCPUs (AMD EPYC, Intel Xeon).", "vibrations by B3LYP-D4 in C-PCM water, in PySCF, 3 runs (3 to 13 atoms): 7 to 184 s each on 4 vCPUs (AMD EPYC, Intel Xeon).", "search by a learned potential (OrbMol-v2) plus a model of solvation, 2 runs (3 to 4 atoms): 10 to 60 s each on 4 vCPUs (AMD EPYC).", "def2-TZVPD single points in PySCF, in four functionals in SMD water, and in ωB97M-V also in C-PCM and a vacuum, 8 runs (3 to 27 atoms): 18 to 1,547 s each on 4 vCPUs (AMD EPYC, Intel Xeon).", "ωB97M-V/def2-QZVPPD single point in SMD water, in PySCF, 3 runs (27 atoms): 284 to 361 s each on 16 vCPUs (AMD EPYC, Intel Xeon).", "ωB97M-V/def2-QZVPPD single point in SMD water, in PySCF, 2 runs (13 to 14 atoms): 65 to 162 s each on 4 vCPUs (AMD EPYC, Intel Xeon)."]}